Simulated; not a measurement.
{"conductor": "Mo (bcc)", "boundary": "Σ9 (221)[1-10] symmetric tilt boundary", "disorientation_deg": 38.9, "guest": "Zn", "series": ["The resistance that guests add to the Σ9 (221)[1-10] symmetric tilt boundary of Mo (bcc)", "The resistance that Zn adds to conductors' grain boundaries"], "method": "Landauer transmission at zero bias between two semi-infinite perfect crystals, from plane-wave PAW DFT in our DFT code, in r²SCAN, PBEsol and LAK (the meta-GGA of Lebeda, Aschebrock and Kümmel), all on one structure. The junction's potential comes from a slab of 95 atoms, with about 15 Å or more of each crystal, k-points that span 38 Å or more, a Gaussian smearing of 0.1 eV and no search for lower electronic states. Each crystal's potential comes from a bulk run of its own. The plane waves fade out smoothly around 450 eV in r²SCAN, 300 eV in PBEsol and 570 eV in LAK. The conductance per area, G, is averaged over the electrons' energies at 300 K, with the atoms at rest, and is summed over 842 inequivalent k-points in r²SCAN, which the program refined. With G₁ and G₂ the perfect crystals' ballistic conductances, the specific resistance is 1/G − (1/G₁ + 1/G₂)/2, a formula that takes the arriving electrons' directions to be randomised. 1 fΩ m² is 10⁻¹⁵ Ω m². Those sizes and methods are of the cell with 3.36 guests per nm². The clean boundary has the same cutoffs, in its own repeat.", "structure_found_by": "The clean boundary is flat, ordered and at 0 K. 2,427 trials on interatomic potentials, ranked by the learned potential PET-MAD, proposed its forms. r²SCAN relaxed the best in a periodic bicrystal, whose boundaries are about 13 Å apart, and this is the lowest that ended soundly, or the simplest that ties with it. It was then set between two perfect crystals at r²SCAN's lattice, which were held at the offset of that bicrystal's grains, and r²SCAN relaxed the 20 Å between them again, in a slab with about 7 Å or more of each. At 1.12 guests per nm², a learned potential proposed the guest's sites, r²SCAN relaxed 7 of them, and the lowest sound one was taken. Each denser cell starts from that site in a smaller repeat, with no new search, so it needn't be the lowest form at its coverage, and whether it would form wasn't calculated. Every cell was relaxed as a bicrystal with guests at one of its two boundaries, whose grains could part and slide, and then between perfect crystals as the clean one was. The guests are an ordered array, and not a random one. The dilute guest had no moment over 0.1 μB, so no cell has spin.", "tests": "On 15 ordered grain boundaries in 11 conductors, 25 Å of each crystal in the slab changed the resistance by at most 0.5%. Relaxing a region about 10 Å thicker around each of those boundaries changed its resistance by at most 2%. As a second code, SIESTA with TBtrans repeated 200 of our smaller ordered boundaries in PBEsol, on the same structures and by the same formula. Of those, 95 had a guest, and 183 were drawn at random. It gave no result on 2 more. Our DFT code's whole resistance differed from SIESTA's by a median 1.3%, and by at most 20%. In seven null tests, in which the guest was the host's own atom in a shaken supercell, the resistance came within 1.5% of the clean boundary's, and our margin for a real change is twice that. Without the refined run, what the guests add in the main method moved by a median 0.2% of the clean boundary's resistance, and by at most 3%, in 51 cells of 19 cases. A null test at copper's coherent twin was then 3.6% off, so without that run the margin is 7% at a boundary that reflects under a tenth.", "lab_check": "We found no usable measurement of what a known amount of an impurity adds to a boundary's resistance. On elemental metals' clean boundaries this method missed its lab check, as in earlier studies, since real polycrystals resisted up to several times as much.", "the_dilute_site": {"about": "In r²SCAN, PBEsol and RPBE, on r²SCAN's structures, scaled to each method's lattice, at a fixed length and at 0 K. A negative energy favours the boundary over the guest's lowest site in the bulk. In 20 tests, twice the area moved such an energy by about 0.04 eV on average (3 to 6% of the mean size), and by 0.2 eV at most. The lab check above isn't of these energies.", "sort": "in place of Mo", "distance_from_the_boundary's_plane_A": 0.51, "segregation_energy_eV": {"r²SCAN": -1.03, "PBEsol": -0.87, "RPBE": -0.82}}, "by_coverage": [{"guests_per_nm2": 1.12, "guests'_spacing_along_their_rows_and_between_those_A": [9.5, 9.4], "doubts": ["Some of these results are doubtful; see the notes after them."], "results": {"r²SCAN": {"specific_resistance_fOhm_m2": 0.864, "conductance_per_fOhm_m2": 0.5882, "perfect_crystal's_ballistic_conductance_per_fOhm_m2": 1.2, "percent_of_channels_reflected": 50.8, "program's_estimate_of_the_k_sum's_error_in_the_conductance_percent": 0.8}, "PBEsol": {"specific_resistance_fOhm_m2": 0.825, "conductance_per_fOhm_m2": 0.6123, "perfect_crystal's_ballistic_conductance_per_fOhm_m2": 1.24, "percent_of_channels_reflected": 50.5, "program's_estimate_of_the_k_sum's_error_in_the_conductance_percent": 0.8}, "LAK": {"specific_resistance_fOhm_m2": 0.915, "conductance_per_fOhm_m2": 0.5608, "perfect_crystal's_ballistic_conductance_per_fOhm_m2": 1.15, "percent_of_channels_reflected": 51.3, "program's_estimate_of_the_k_sum's_error_in_the_conductance_percent": 0.9}}, "clean_boundary's_specific_resistance_fOhm_m2": {"r²SCAN": 0.894, "PBEsol": 0.846, "LAK": 0.944}, "added_resistance_fOhm_m2": {"r²SCAN": -0.029, "PBEsol": -0.02, "LAK": -0.03}, "added_as_percent_of_the_clean": {"r²SCAN": -3, "PBEsol": -2, "LAK": -3}, "agreement": "The change is within our margin of 3% in some of the methods.", "in_r²SCAN": {"guest's_neighbours_within_1.25_times_its_shortest_bonds_A": {"Mo": [2.44, 2.47, 2.57, 2.71, 2.74, 2.74, 2.84, 2.84, 2.86, 2.86, 3.03]}, "widening_over_the_clean_boundary_A": -0.03, "grains'_slide_from_the_start_A": 0.02, "largest_change_in_a_distance_under_3.5_A_from_the_start_A": 0.02, "guest's_Bader_charge_e": -0.43}, "notes_on_the_results": {"doubts": ["In r²SCAN and PBEsol and LAK this cell or the clean one lacks the second, refined self-consistent run, so their difference is less sure."]}}, {"guests_per_nm2": 3.36, "guests'_spacing_along_their_rows_and_between_those_A": [4.5, 6.7], "doubts": ["Some of these results are doubtful; see the notes after them."], "results": {"r²SCAN": {"specific_resistance_fOhm_m2": 1.05, "conductance_per_fOhm_m2": 0.5306, "perfect_crystal's_ballistic_conductance_per_fOhm_m2": 1.2, "percent_of_channels_reflected": 55.7, "program's_estimate_of_the_k_sum's_error_in_the_conductance_percent": 0.8}, "PBEsol": {"specific_resistance_fOhm_m2": 0.978, "conductance_per_fOhm_m2": 0.56, "perfect_crystal's_ballistic_conductance_per_fOhm_m2": 1.24, "percent_of_channels_reflected": 54.8, "program's_estimate_of_the_k_sum's_error_in_the_conductance_percent": 0.8}, "LAK": {"specific_resistance_fOhm_m2": 1.15, "conductance_per_fOhm_m2": 0.4949, "perfect_crystal's_ballistic_conductance_per_fOhm_m2": 1.15, "percent_of_channels_reflected": 57.0, "program's_estimate_of_the_k_sum's_error_in_the_conductance_percent": 0.8}}, "clean_boundary's_specific_resistance_fOhm_m2": {"r²SCAN": 0.894, "PBEsol": 0.846, "LAK": 0.944}, "added_resistance_fOhm_m2": {"r²SCAN": 0.156, "PBEsol": 0.132, "LAK": 0.207}, "added_as_percent_of_the_clean": {"r²SCAN": 17, "PBEsol": 16, "LAK": 22}, "agreement": "All 3 methods with a value have it raise the resistance, by 16% to 22%.", "in_r²SCAN": {"guest's_neighbours_within_1.25_times_its_shortest_bonds_A": {"Mo": [2.44, 2.46, 2.57, 2.67, 2.73, 2.73, 2.83, 2.83, 2.85, 2.85, 3.02]}, "widening_over_the_clean_boundary_A": -0.1, "grains'_slide_from_the_start_A": 0.09, "largest_change_in_a_distance_under_3.5_A_from_the_start_A": 0.08, "guest's_Bader_charge_e": -0.44}, "notes_on_the_results": {"doubts": ["In r²SCAN and PBEsol and LAK this cell or the clean one lacks the second, refined self-consistent run, so their difference is less sure.", "In the transmission's longer slab r²SCAN leaves a force of 0.10 eV/Å on a relaxed atom."]}}], "the_boundary": {"about": "In r²SCAN, for the clean boundary in the periodic bicrystal. A bond joins atoms within 3.8 Å. An atom is disturbed if its neighbours lie, as a root mean square, over a tenth of the shortest bond from their places in either grain.", "lattice_constants_A": [3.151, 3.151, 3.151], "energy_J_m2": 2.258, "excess_volume_A3_per_A2": 0.25, "repeat's_area_A2": 29.8, "the_boundary's_plane_is": "no mirror or glide plane", "disturbed_atoms_per_nm2": 33.6, "net_bonds_missing_per_nm2": 13.4, "shortest_distances_A": {"bicrystal": {"Mo–Mo": 2.41}, "bulk": {"Mo–Mo": 2.73}}}, "structure_at_3.36_guests_per_nm2": {"guest's_place_among_the_atoms_between_counted_from_0": 18, "repeat_in_the_plane_A": [[4.4559, 0.0, 0.0], [2.2279, 6.6838, 0.0]], "lower_crystal": {"fills_the_heights_below_A": 3.029, "vectors_A": [[-4.4559, 0.0, 0.0], [-2.2279, -6.6838, 0.0], [-2.2279, -1.4853, 0.5251]], "atoms_A": [["Mo", 2.227, 1.369, 6.442]]}, "atoms_between_A": [["Mo", 4.455, 3.594, 3.295], ["Mo", 2.227, 2.113, 3.816], ["Mo", 4.455, 0.631, 4.341], ["Mo", 4.455, 5.832, 4.861], ["Mo", 2.227, 4.349, 5.39], ["Mo", 4.455, 2.859, 5.916], ["Mo", 2.227, 1.374, 6.436], ["Mo", 2.227, 6.565, 6.963], ["Mo", 4.455, 5.092, 7.495], ["Mo", 2.227, 3.595, 8.021], ["Mo", 4.455, 2.126, 8.528], ["Mo", 2.227, 0.61, 9.065], ["Mo", 2.227, 5.837, 9.591], ["Mo", 4.455, 4.346, 10.157], ["Mo", 2.227, 2.847, 10.652], ["Mo", 4.455, 1.429, 10.991], ["Mo", 4.455, 6.521, 11.814], ["Mo", 2.227, 5.041, 12.05], ["Zn", 4.454, 0.706, 13.323], ["Mo", 2.226, 2.287, 13.358], ["Mo", 4.454, 3.703, 13.694], ["Mo", 2.225, 5.151, 14.59], ["Mo", 2.225, 0.016, 14.96], ["Mo", 4.453, 1.56, 15.63], ["Mo", 2.225, 2.997, 16.023], ["Mo", 4.453, 4.485, 16.562], ["Mo", 2.225, 5.966, 17.117], ["Mo", 2.225, 0.758, 17.622], ["Mo", 4.453, 2.27, 18.156], ["Mo", 2.225, 3.744, 18.675], ["Mo", 4.453, 5.235, 19.202], ["Mo", 4.453, 0.036, 19.726], ["Mo", 2.225, 1.528, 20.251], ["Mo", 4.453, 3.009, 20.783], ["Mo", 2.225, 4.496, 21.302], ["Mo", 4.453, 5.979, 21.825], ["Mo", 4.453, 0.775, 22.351]], "upper_crystal": {"fills_the_heights_above_A": 22.614, "vectors_A": [[4.4559, 0.0, 0.0], [2.2279, 6.6838, 0.0], [2.2279, 1.4853, 0.5251]], "atoms_A": [["Mo", 4.453, 5.233, 19.2]]}}, "run_times": ["r²SCAN relaxation between two leads, in our DFT code (63 atoms): 13 s on one H200.", "r²SCAN relaxation of a bicrystal and its third vector, in our DFT code (144 atoms): 19 s on one H100.", "r²SCAN relaxation of a bicrystal and its third vector, in our DFT code (144 atoms): 137 s on 32 vCPUs (AMD EPYC 9755).", "r²SCAN relaxation between two leads, in our DFT code, 2 runs (63 to 189 atoms): 113 to 592 s each on 32 vCPUs (AMD EPYC 9755, Intel Xeon).", "r²SCAN transmission in our DFT code, 3 runs (95 to 285 atoms): 70 to 686 s each on one H100.", "PBEsol transmission in our DFT code, 3 runs (95 to 285 atoms): 64 to 547 s each on one H100.", "LAK transmission in our DFT code, 3 runs (95 to 285 atoms): 82 to 797 s each on one H100.", "r²SCAN relaxation of a bicrystal and its third vector, in our DFT code, 2 runs (48 atoms): 123 to 133 s each on 16 vCPUs (AMD EPYC 9755, Intel Xeon)."]}